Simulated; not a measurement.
{"series": "Binding of F⁻, to give V(V) with n × fluoride, at a net charge of +5 − n", "what_changes": "the number of ligands, n", "about": "These values are gathered from the members' own records, and the series may have further members that aren't given here. A pair of members is compared in the methods that have both. The methods disagree on it if two put it in opposite orders, each by more than any stated margin, and it's otherwise too close to tell if one is within that margin. Signs are counted likewise. A percentage is null where the mean size is within the margin. Agreement between methods doesn't show that they're right.", "quantities": [{"quantity": "log₁₀ K of binding, with no outer waters", "methods_and_checks": ["Single points in def2-TZVPD and SMD water, with any CCSD(T) in a local approximation (DLPNO) and near its basis limit, on B3LYP-D4's structures and vibrations of the lowest forms that a learned potential proposed, at 25 °C. Each species' form was chosen by ωB97M-V, allowing for outer waters, and so needn't be its lowest without them, or in another method. Against 553 binding constants that were measured, or follow from measured constants, ωB97M-V's values with no outer waters were 9.3 powers of ten off on average (185% of their mean size), with a mean error of +9.3. The other methods' average misses were: PBE0-D3(BJ) 10.0, r²SCAN-D4 10.1, LC-ωPBE-D3(BJ) 10.4, CCSD(T) 9.1 (on 188). Between like-charged cases that differ only in the ion or the ligand, the 2741 changes were off by 121% of their measured mean size, and 93% of the 1754 of a power of ten or more had the right sign. Within one oxidation state, the 2708 changes were off by 120% of their measured mean size, and 93% of the 1736 of a power of ten or more had the right sign. The check of ωB97M-V, whose marks were 2 powers of ten, 50% and 85%, was missed.", "The local approximation can err more for a metal's oxo ions than for other species. On seven such reactions it was within 0.04 eV of canonical CCSD(T) for four, and off by 1.0, 2.2 and 2.3 powers of ten for the rest, the last being for HMnO₄'s pKa with no outer waters, which it puts at −2.0 against the canonical −4.3 (about 50% off)."], "members": [{"member": "n = 6", "note": "[VF₅(H₂O)] + F⁻ ⇌ [VF₆]⁻ + H₂O. Its record lists a doubt.", "ωB97M-V": 23.6, "PBE0-D3(BJ)": 24.2, "r²SCAN-D4": 25.4, "LC-ωPBE-D3(BJ)": 22.8, "CCSD(T)": 23.9}, {"member": "n = 7", "note": "[VF₆]⁻ + F⁻ ⇌ [VF₇]²⁻.", "ωB97M-V": -7.7, "PBE0-D3(BJ)": -9.2, "r²SCAN-D4": -6.4, "LC-ωPBE-D3(BJ)": -10.4, "CCSD(T)": -6.8}], "agreement": {"margin": 0.5, "all methods": {"on_each_member's_sign": {"agree": 2, "disagree": 0}, "on_each_pair's_order": {"agree": 1, "disagree": 0}}, "PBE0-D3(BJ) against ωB97M-V": {"on_each_member's_sign": {"agree": 2, "disagree": 0}, "on_each_pair's_order": {"agree": 1, "disagree": 0}, "mean_difference": -0.45, "mean_absolute_difference_as_percent_of_the_mean_size": 6.7, "mean_absolute_difference_in_changes_between_members_as_percent_of_their_mean_size": 6.7}, "r²SCAN-D4 against ωB97M-V": {"on_each_member's_sign": {"agree": 2, "disagree": 0}, "on_each_pair's_order": {"agree": 1, "disagree": 0}, "mean_difference": 1.55, "mean_absolute_difference_as_percent_of_the_mean_size": 9.9, "mean_absolute_difference_in_changes_between_members_as_percent_of_their_mean_size": 1.6}, "LC-ωPBE-D3(BJ) against ωB97M-V": {"on_each_member's_sign": {"agree": 2, "disagree": 0}, "on_each_pair's_order": {"agree": 1, "disagree": 0}, "mean_difference": -1.75, "mean_absolute_difference_as_percent_of_the_mean_size": 11.2, "mean_absolute_difference_in_changes_between_members_as_percent_of_their_mean_size": 6.1}, "CCSD(T) against ωB97M-V": {"on_each_member's_sign": {"agree": 2, "disagree": 0}, "on_each_pair's_order": {"agree": 1, "disagree": 0}, "mean_difference": 0.6, "mean_absolute_difference_as_percent_of_the_mean_size": 3.8, "mean_absolute_difference_in_changes_between_members_as_percent_of_their_mean_size": 1.9}}}, {"quantity": "the product's shortest bond from the centre to that ligand, in Å", "methods_and_checks": ["B3LYP-D4 in C-PCM water, with no outer waters. Each species' form was chosen by ωB97M-V, allowing for outer waters, and so needn't be its lowest without them, or in another method."], "members": [{"member": "n = 6", "note": "In [VF₆]⁻.", "B3LYP-D4": 1.785}, {"member": "n = 7", "note": "In [VF₇]²⁻.", "B3LYP-D4": 1.798}]}]}